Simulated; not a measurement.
{"formula": "Ba2Al2Sn5", "space_group": "P4/mmm", "property": "electric field gradients and quadrupole couplings", "method": {"name": "r²SCAN", "program": "dft", "known_error": "In our tests on 74 crystals, 83 quadrupole couplings of various elements lay typically 10% from the measured ones, and within 25% four times in five, though small ones can be far off."}, "notes": ["The gradients are for atoms at rest. Vzz is the tensor's principal value of largest size. A coupling is the size of eQVzz/h, for the isotope's tabulated quadrupole moment Q (Stone, IAEA, INDC(NDS)-0833, 2021). A site's number counts its element's sites in the structure's order.", "Spin–orbit coupling is left out, which can move the gradients at and beside Sn. In our tests it moved some heavy elements' by next to nothing, and Bi's in Bi₂Se₃ by over half.", "At Ba1, Ba2, Sn1 and Sn2, a coarser mesh of k-points may change the gradient by up to a quarter, or by 0.04 × 10²¹ V/m² where it is small.", "The remaining notes are on the crystal's structure and ground state.", "r²SCAN puts grey tin, the reference for Sn, about 0.1 eV per atom too far below white tin, the metal (against the real difference in Mehl et al., arXiv:2010.07168). So a metal's formation energy can be about 0.1 eV too high for each Sn atom, as our fit to measured intermetallics also finds, with a wide scatter. That changes its energy above the hull only where elemental Sn is a competing phase."], "values": {"sites": {"Ba1": {"Vzz_1e21_V_per_m2": -1.06, "asymmetry": 0.0, "isotope": "137Ba", "quadrupole_coupling_size_MHz": 6.03, "highest_NQR_line_MHz": 3.02}, "Ba2": {"Vzz_1e21_V_per_m2": -0.28, "asymmetry": 0.0, "isotope": "137Ba", "quadrupole_coupling_size_MHz": 1.62, "highest_NQR_line_MHz": 0.809}, "Al": {"Vzz_1e21_V_per_m2": -1.11, "asymmetry": 0.0, "Vzz_axis": "along c (towards a neighbouring Al)", "isotope": "27Al", "quadrupole_coupling_size_MHz": 3.94, "highest_NQR_line_MHz": 1.18}, "Sn1": {"Vzz_1e21_V_per_m2": 20.4, "asymmetry": 0.0}, "Sn2": {"Vzz_1e21_V_per_m2": -12.5, "asymmetry": 0.17}}}, "structure": {"cell": {"a": 4.93, "c": 10.709}, "sites": [["Ba", "1a", 0, 0, 0], ["Ba", "1b", 0, 0, 0.5], ["Al", "2h", 0.5, 0.5, 0.3771], ["Sn", "1c", 0.5, 0.5, 0], ["Sn", "4i", 0, 0.5, 0.2383]], "relaxed_in": "r²SCAN", "starting_structure": "a calculated one from the Alexandria database"}, "ground_state": {"method": "r²SCAN", "program": "dft", "energy_above_hull_meV_per_atom": 133, "magnetic_order": "none"}, "notes_on_the_results": {"notes": ["By Löwdin's projections, Al's p orbital along the axis of Vzz holds 0.73 electrons, and the two across it 0.68 each on average. These counts move charge from anions to cations, so they compare only between sites with like neighbours, and to about 0.03 electron. In our tests an imbalance of under 0.2 electron followed the gradient poorly."]}, "run_times": {"this_property": ["r²SCAN single point with electric field gradients (9 atoms, 1,568 k-points): 20 s on 16 vCPUs (Intel Xeon).", "r²SCAN single point with electric field gradients (9 atoms, 726 k-points): 33 s on 4 vCPUs (Intel Xeon).", "r²SCAN single point (9 atoms, 384 k-points): 28 s on 4 vCPUs (Intel Xeon).", "Together these used 9.4 vCPU-minutes."]}}